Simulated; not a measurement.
{"formula": "YSc4Mg", "space_group": "P4/mmm", "property": "plasma frequency and Fermi velocity", "method": {"name": "r²SCAN", "program": "The DFT code and BoltzTraP2 26.3.1", "known_error": "In our tests on 28 metals, its plasma frequencies missed the measured ones by 13% in the median and were mostly too high, most of all in the magnets Fe and FeSn, at 1.7 and 2.6 times the measured."}, "notes": ["BoltzTraP2 interpolated the bands from 840 irreducible k-points. The sums over the Fermi surface are at 300 K, without spin–orbit coupling. The plasma frequency is Drude's, unscreened. All electrons are taken to have one mean free path λ, which isn't calculated. Correlations that make electrons heavier are left out.", "These are the figures of the magnetic order that is given, and can change much with that order.", "The remaining notes are on the crystal's structure and ground state.", "r²SCAN can give a metal moments that are too large, or that the real one lacks, and can choose the wrong order."], "caution": "The crystal's structure or ground state is in some doubt; see the notes after the results.", "values": {"plasma_frequency_eV": 2.35, "rms_fermi_velocity_1e5_m_per_s": 2.46, "resistivity_times_mean_free_path_1e-16_ohm_m2": 24.1, "lowest_plasma_frequency_eV": 1.67, "highest_plasma_frequency_eV": 2.62, "resistivity_times_mean_free_path_along_best_axis_1e-16_ohm_m2": 19.8, "resistivity_times_mean_free_path_along_worst_axis_1e-16_ohm_m2": 42.5, "spin_polarisation_of_current_percent": 14}, "structure": {"cell": {"a": 3.542, "c": 12.381}, "sites": [["Y", "1a", 0, 0, 0], ["Sc", "2g", 0, 0, 0.3459], ["Sc", "2h", 0.5, 0.5, 0.1875], ["Mg", "1d", 0.5, 0.5, 0.5]], "relaxed_in": "r²SCAN", "starting_structure": "a calculated one from the Alexandria database"}, "ground_state": {"method": "r²SCAN", "program": "dft", "energy_above_hull_meV_per_atom": 76, "magnetic_order": "ferrimagnetic", "kind_of_order_is_decided_in_this_method": false}, "notes_on_the_results": {"notes": ["The plasma frequency is 2.62 eV in the ab plane and 1.67 along c, with a root mean square of 2.35.", "The resistivity times λ is 19.8 × 10⁻¹⁶ Ω m² in the ab plane and 42.5 along c, with a harmonic mean of 24.1.", "The mean plasma frequency is 1.77 eV for the majority spin and 1.54 eV for the minority spin, which add in squares. In these sums the two spins have 0.37 and 0.53 states per eV and atom, with root-mean-square velocities of 2.90 and 2.11 × 10⁵ m/s. With one relaxation time, the current's spin polarisation is 14%, in favour of the majority spin.", "The remaining notes are on the crystal's structure and ground state.", "The magnetic order is undecided, since the lowest states are too close to rank with confidence."]}, "run_times": {"this_property": ["r²SCAN single point with band energies, 7 runs (6 atoms, 576 k-points, spin-polarised): from 12 s (bands at 60 k-points) to 21 s (bands at 840 k-points) on 16 vCPUs (AMD EPYC), summing to 2.0 min.", "BoltzTraP2, band interpolation and Boltzmann transport, 4 runs (6 atoms, 13 bands): from 5 s (60 irreducible k-points) to 11 s (840 irreducible k-points) on 4 vCPUs (AMD EPYC), summing to 29 s.", "Together these used 34 vCPU-minutes."]}}